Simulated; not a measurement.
{"formula": "Ba3Pt4In2", "space_group": "C2/m", "property": "orbital make-up of the electronic states", "method": {"name": "r²SCAN, with Löwdin's projections of the states", "program": "our DFT code", "known_error": "In our tests on 61 crystals, our DFT code and VASP agreed within 0.05 eV on a centre and 1 point on a share nine times in ten, but another choice of orbitals often changes a share by 10 to 60% of itself, and typically moves a centre by 0.1 eV, or by 0.3 for an early metal's d and 0.7 for a metal's p."}, "notes": ["Our DFT code projects the states on free atoms' orbitals, made orthogonal by Löwdin's method, and our own script averages over energy, so counts and shares are approximate.", "A shell's centre is the mean energy of the middle 80% of its filled states, over all its element's atoms, and its marks are the means around their 10% and 90% points. Its count includes its share of the bonds, so a formally empty shell has one too.", "Energies are from the Fermi level, and states are counted down to −12 eV, or −17 for Ba 5p, In 5s and In 5p. A shell may have gaps between its marks, so its centre is a mean and needn't be a level. Weight in a distant band can pull a mark far out, and the centre too.", "Densities of states are of both spins, and are converged to about 5%, except beside narrow peaks and in dips. Those at the Fermi level are averaged over about 0.1 eV, so beside a steep edge they take in its tail.", "The rest of the states lies in shells that aren't named, such as most elements' outer s, or in no orbital, as between the atoms. Most metals' empty p shells aren't projected on, so their neighbours' counts and shares take in part of that weight.", "The empty d shell of Ba is projected on for the shares, and not for the counts.", "The d shell of Ba is wide enough to take in part of the neighbours' states, so its weight at the Fermi level can be too high.", "These states are calculated without spin–orbit coupling, which would split Ba 5p, In 5p and Pt 5d."], "values": {"filled_shells": {"Ba 5p": {"electrons_per_atom": 5.9, "centre_eV": -13.6, "lower_mark_eV": -14.0, "upper_mark_eV": -12.8}, "Pt 5d": {"electrons_per_atom": 9.3, "centre_eV": -2.79, "lower_mark_eV": -3.8, "upper_mark_eV": -1.7}, "In 5s": {"electrons_per_atom": 1.5, "centre_eV": -5.51, "lower_mark_eV": -7.4, "upper_mark_eV": -1.1}, "In 5p": {"electrons_per_atom": 2.1, "centre_eV": -3.07, "lower_mark_eV": -7.5, "upper_mark_eV": -0.5}}, "states_at_the_fermi_level_per_eV_per_atom": 0.34, "mean_states_per_eV_per_atom_in_ranges_from_the_fermi_level": {"−1.5 to 0 eV": 0.4, "−0.3 to 0 eV": 0.31, "0 to 0.3 eV": 0.44, "0 to 1.5 eV": 0.61}, "shares_at_the_fermi_level_percent": {"Ba 5d": 27, "In 5p": 25, "Pt 5d": 24, "In 5s": 5, "the rest": 19}, "states_at_the_fermi_level_per_eV_per_atom_of_its_element": {"Ba 5d": 0.28, "Pt 5d": 0.18, "In 5s": 0.075, "In 5p": 0.38}}, "structure": {"cell": {"a": 12.278, "b": 4.534, "c": 9.229, "beta": 110.67}, "sites": [["Ba", "2a", 0, 0, 0], ["Ba", "4i", 0.3754, 0, 0.2903], ["Pt", "4i", 0.0901, 0, 0.4376], ["Pt", "4i", 0.2834, 0, 0.926], ["In", "4i", 0.3219, 0, 0.6524]], "relaxed_in": "r²SCAN", "starting_structure": "a calculated one from the Alexandria database"}, "ground_state": {"method": "r²SCAN", "program": "our DFT code", "energy_above_hull_meV_per_atom": 55, "magnetic_order": "none"}, "notes_on_the_results": {"notes": ["Within 1.5 eV of the Fermi level the density of states, per eV and atom and averaged over about 0.1 eV, is highest (0.77) at the lower end of that range. Within 1.5 eV of the Fermi level it is lowest (0.30) at −0.15 eV."]}, "run_times": {"this_property": ["Our DFT code, r²SCAN single point with density of states, 2 runs (9 atoms, 324 k-points, 2,048-point k-mesh for the density of states): 60 to 71 s each on 16 vCPUs (AMD EPYC).", "Of these, the runs added for the analysis of the shells (methods run: r²SCAN) used 16 vCPU-minutes.", "Of these, the runs added for the analysis of the Fermi level (methods run: r²SCAN) used 19 vCPU-minutes.", "A calculation may also rest on runs that weren't added for it."]}}